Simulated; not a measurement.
{"formula": "IrZn3", "space_group": "I4/mmm", "property": "electric field gradients and quadrupole couplings", "method": {"name": "r²SCAN", "program": "dft", "known_error": "These runs use's own PAW data, which differ from the ground state's."}, "notes": ["The gradients are for atoms at rest. Vzz is the tensor's principal value of largest size. A coupling is the size of eQVzz/h, for the isotope's tabulated quadrupole moment Q (Stone, IAEA, INDC(NDS)-0833, 2021). A site's number counts its element's sites in the structure's order.", "Spin–orbit coupling is left out, which can move the gradients at and beside Ir. In our tests it moved some heavy elements' by next to nothing, and Bi's in Bi₂Se₃ by over half."], "caution": "Some of these results are doubtful; see the notes after them.", "values": {"sites": {"Ir": {"Vzz_1e21_V_per_m2": -16.6, "asymmetry": 0.0, "Vzz_axis": "along c", "isotope": "191Ir", "quadrupole_coupling_size_MHz": 327, "highest_NQR_line_MHz": 164}, "Zn1": {"Vzz_1e21_V_per_m2": 6.85, "asymmetry": 0.0, "isotope": "67Zn", "quadrupole_coupling_size_MHz": 20.2, "highest_NQR_line_MHz": 6.06}, "Zn2": {"Vzz_1e21_V_per_m2": -3.6, "asymmetry": 0.0, "isotope": "67Zn", "quadrupole_coupling_size_MHz": 10.6, "highest_NQR_line_MHz": 3.19}}}, "structure": {"cell": {"a": 3.675, "c": 8.043}, "sites": [["Ir", "2a", 0, 0, 0], ["Zn", "2b", 0, 0, 0.5], ["Zn", "4d", 0, 0.5, 0.25]], "relaxed_in": "r²SCAN", "starting_structure": "a calculated one from the Materials Project"}, "ground_state": {"method": "r²SCAN", "program": "dft", "energy_above_hull_meV_per_atom": 13, "magnetic_order": "none"}, "notes_on_the_results": {"notes": ["By Löwdin's projections in the DFT code, Ir's d orbitals hold 8.64 electrons, and dxy + dx²−y² − (dxz + dyz)/2 − dz² is +0.04, with z along the axis of Vzz. These counts move charge from anions to cations, so they compare only between sites with like neighbours, and to about 0.03 electron. A positive imbalance makes Vzz more positive, but uneven p orbitals, which aren't counted, often outweigh it.", "The gradient at Ir is less sure than the known error says.", "At Zn1 and Zn2, a coarser mesh of k-points may change the gradient by up to a quarter, or by 0.04 × 10²¹ V/m² where it is small."]}, "run_times": {"this_property": ["r²SCAN single point with electric field gradients (4 atoms, 18,000 k-points): 97 s on 4 vCPUs (Intel Xeon).", "r²SCAN single point with electric field gradients on a coarser k-mesh as a check (4 atoms, 7,776 k-points): 14 s on 4 vCPUs (Intel Xeon).", "r²SCAN single point (4 atoms, 3,888 k-points): 18 s on 4 vCPUs (AMD EPYC).", "Together these used 8.6 vCPU-minutes."]}}